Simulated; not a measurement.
{"formula": "MgZr", "space_group": "Pmmn", "property": "plasma frequency and Fermi velocity", "method": {"name": "r²SCAN", "program": "The DFT code and BoltzTraP2 26.3.1", "known_error": "In our tests on 28 metals, its plasma frequencies missed the measured ones by 13% in the median and were mostly too high, most of all in the magnets Fe and FeSn, at 1.7 and 2.6 times the measured."}, "notes": ["BoltzTraP2 interpolated the bands from 1290 irreducible k-points. The sums over the Fermi surface are at 300 K, without spin–orbit coupling. The plasma frequency is Drude's, unscreened. All electrons are taken to have one mean free path λ, which isn't calculated. Correlations that make electrons heavier are left out.", "These are the figures of the magnetic order that is given, and can change much with that order."], "caution": "The crystal's structure or ground state is in some doubt; see the notes after the results.", "structure": {"origin_choice": 2, "cell": {"a": 3.139, "b": 5.197, "c": 11.286}, "sites": [["Mg", "2a", 0.25, 0.25, 0.0496], ["Mg", "2b", 0.25, 0.75, 0.2011], ["Zr", "2a", 0.25, 0.25, 0.5462], ["Zr", "2b", 0.25, 0.75, 0.6959]], "relaxed_in": "r²SCAN", "starting_structure": "a calculated one from the Open Quantum Materials Database"}, "values": {"plasma_frequency_eV": 2.72, "rms_fermi_velocity_1e5_m_per_s": 3.06, "resistivity_times_mean_free_path_1e-16_ohm_m2": 22.1, "lowest_plasma_frequency_eV": 1.73, "highest_plasma_frequency_eV": 3.1, "resistivity_times_mean_free_path_along_best_axis_1e-16_ohm_m2": 17.4, "resistivity_times_mean_free_path_along_worst_axis_1e-16_ohm_m2": 46.3}, "ground_state": {"method": "r²SCAN", "program": "dft", "energy_above_hull_meV_per_atom": 35, "magnetic_order": "antiferromagnetic", "kind_of_order_is_decided_in_this_method": false}, "notes_on_the_results": {"notes": ["The plasma frequency is 3.10 eV along b, 3.10 along a and 1.73 along c, with a root mean square of 2.72. On their own k-mesh, these sums have 0.70 states per eV and atom at the Fermi level.", "The resistivity times λ is 17.4 × 10⁻¹⁶ Ω m² along b, 17.6 along a and 46.3 along c, with a harmonic mean of 22.1.", "The remaining notes are on the crystal's structure and ground state.", "The crystal lies 35 meV per atom above another structure of this formula, one from OQMD in space group P4/nmm.", "The magnetic order is undecided, since the lowest states are too close to rank with confidence. DFT often gives a metal weak moments that the real one lacks, so this one's may not be real."]}, "run_times": {"this_property": ["r²SCAN single point with band energies, 8 runs (8 atoms, 462 k-points, spin-polarised): from 19 s (bands at 84 k-points) to 51 s (bands at 490 k-points) on 16 vCPUs, summing to 4.4 min.", "BoltzTraP2, band interpolation and Boltzmann transport, 4 runs (8 atoms): from 5 s (12 bands, 84 irreducible k-points) to 17 s (14 bands, 1,290 irreducible k-points) on 4 vCPUs (AMD EPYC), summing to 36 s.", "Together these used 73 vCPU-minutes."]}}